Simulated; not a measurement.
{"formula": "Y6As2P3Te", "space_group": "C2/m", "property": "relaxed structure and formation energy", "method": {"name": "r²SCAN", "program": "dft", "known_error": "On compounds other than oxides and halides in our tests, it missed measured formation enthalpies by 0.06 eV per atom and volumes by 1.6% on average. Its competing phases and elements may have used any of our builds. Put on one zero, their energies agreed within 0.13 meV per atom in nine of ten, but about one magnetic run in fifty ended in another state."}, "notes": ["A learned potential took the relaxation's first steps, and DFT finished it. No distortion of lower symmetry was looked for, except any that an order of spins or orbitals brings, so the crystal may be unstable against one.", "The values with spin–orbit coupling rest on a further run, with no atom moved. All the others leave it out.", "The hull is built from a list of measured and predicted phases of these elements, in the same method. Most of those were relaxed by a learned potential and then loosely by DFT, which in a few left the potential's cell as it was.", "In our tests the cohesive energies of 22 transition metals missed by 0.4 eV per atom on average, and a compound carries its elements' errors in proportion.", "The states at the Fermi level are averaged over about 0.1 eV.", "A label such as Y1 counts that element's sites, in the structure's order.", "The formation energy is relative to hcp Y (ferromagnetic in r²SCAN, unlike the real metal; the moments lower that metal by about 40 meV per Y atom), black As (not its usual form), black P (measured enthalpies usually start from red P or else from white P, which lies higher) and trigonal Te.", "Our list of phases has no other structure of this formula, so none was compared."], "structure": {"cell": {"a": 17.909, "b": 4.094, "c": 8.242, "beta": 103.46}, "sites": [["Y", "4i", 0.1667, 0, 0.0863], ["Y", "4i", 0.1753, 0, 0.5848], ["Y", "4i", 0.4989, 0, 0.7724], ["As", "4i", 0.3337, 0, 0.1674], ["P", "2a", 0, 0, 0], ["P", "4i", 0.3353, 0, 0.6671], ["Te", "2c", 0, 0, 0.5]], "relaxed_in": "r²SCAN", "before_relaxation": {"source": "a calculated one from the Alexandria database", "space_group": "C2/m", "cell": {"a": 17.913, "b": 4.096, "c": 8.256, "beta": 103.51}, "sites": [["Y", "4i", 0.1663, 0, 0.0868], ["Y", "4i", 0.1752, 0, 0.5839], ["Y", "4i", 0.4988, 0, 0.7726], ["As", "4i", 0.3335, 0, 0.1674], ["P", "2a", 0, 0, 0], ["P", "4i", 0.3353, 0, 0.6672], ["Te", "2c", 0, 0, 0.5]]}}, "values": {"formation_energy_eV_per_atom": -1.833, "energy_above_hull_meV_per_atom": 13, "cohesive_energy_eV_per_atom": 5.41, "band_gap_eV": 0.0, "states_at_fermi_level_per_eV_per_atom": 0.17, "unenhanced_sommerfeld_coefficient_mJ_per_K2_per_mol_of_atoms": 0.4, "density_g_per_cm3": 5.11, "volume_Å3_per_atom": 24.49, "magnetic_order": "none", "formation_energy_with_spin_orbit_eV_per_atom": -1.832, "band_gap_with_spin_orbit_eV": 0.0, "states_at_fermi_level_with_spin_orbit_per_eV_per_atom": 0.17, "dimensions_of_bonding": 3, "is_polar": false, "nearest_neighbours_Å": {"Y–P": 2.77, "Y–As": 2.91, "Y–Te": 3.04}, "neighbours": {"Y1": "3 P (2 at 2.89 and 1 at 2.90 Å) and 3 As (1 at 2.91 and 2 at 2.93 Å) [YP₃As₃ octahedron]", "Y2": "3 P (1 at 2.79 and 2 at 2.89 Å), 2 As at 2.92 Å and 1 Te at 3.05 Å [YP₃As₂Te octahedron, angles 87 to 94°]", "Y3": "3 P (2 at 2.77 and 1 at 2.86 Å), 1 As at 2.92 Å and 2 Te at 3.04 Å [YP₃AsTe₂ octahedron, angles 85 to 95°]", "As": "6 Y (1 at 2.91, 3 at 2.92 and 2 at 2.93 Å)", "P1": "6 Y (4 at 2.77 and 2 at 2.90 Å)", "P2": "6 Y (1 at 2.79, 1 at 2.86 and 4 at 2.89 Å)", "Te": "6 Y (4 at 3.04 and 2 at 3.05 Å)"}, "shortest_distances_of_other_pairs_Å": {"Y–Y": 3.74}, "lowest_mixture_of_other_formulas": [{"formula": "Y4P3Te", "space_group": "P6_3/mmc", "share_of_atoms": 0.667, "formation_energy_eV_per_atom": -1.862, "structure_is_from": "Alexandria"}, {"formula": "YAs", "space_group": "Fm-3m", "share_of_atoms": 0.333, "formation_energy_eV_per_atom": -1.816, "structure_is_from": "the Materials Project"}], "energy_above_that_mixture_meV_per_atom": 13}, "notes_on_the_results": {"notes": ["Through its 3 As and 3 P, Y1 shares edges with 12 Y, and corners with 6 Y (Y–P/As–Y 176 to 180°). Through its 2 As, 3 P and 1 Te, Y2 shares edges with 12 Y, and corners with 6 Y (Y–P/As/Te–Y 176 to 180°). Through its 1 As, 3 P and 2 Te, Y3 shares edges with 12 Y, and corners with 6 Y (Y–P/As/Te–Y 177 to 180°).", "No lower state came from starting with parallel spins."]}, "run_times": {"relaxation_and_ground_state": ["The learned potential PET-MAD, first guess at the structure, which DFT may not use (12 atoms): 13 s on 4 vCPUs (AMD EPYC).", "r²SCAN single point, 2 runs (12 atoms): 16 s (135 k-points, light settings) and 19 s (36 k-points, spin-polarised) on 4 vCPUs (AMD EPYC).", "r²SCAN single point, 3 runs (12 atoms): from 8 s (135 k-points, spin-polarised, light settings) to 12 s (288 k-points) on 16 vCPUs (AMD EPYC), summing to 31 s.", "r²SCAN relaxation (12 atoms, 135 k-points, 5 steps): 14 s on 16 vCPUs (AMD EPYC).", "r²SCAN single point with band energies (12 atoms, 160 k-points, bands at 225 k-points): 17 s on 16 vCPUs (AMD EPYC).", "r²SCAN single point with density of states (12 atoms, 80 k-points, 640-point k-mesh for the density of states): 15 s on 16 vCPUs (AMD EPYC).", "r²SCAN+SOC single point with density of states (12 atoms, 80 k-points, 640-point k-mesh for the density of states): 44 s on 16 vCPUs (AMD EPYC).", "Together these used 35 vCPU-minutes."]}}